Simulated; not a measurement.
{"material": "Au₂Ga on BP(001)", "family": "metallic compounds on III–V and II–VI semiconductors", "design": {"semiconductor": "BP", "face": "(001)", "contact": "Au2Ga"}, "name": "Au₂Ga on BP(001)", "semiconductor": "BP", "semiconductor_face": "(001)", "contact": "Au2Ga", "contact_structure": "relaxed from COD 1510410", "contact_space_group": "Cmc2_1", "spin": "none, so any magnetic order is left out", "terminating_element": null, "segregated_element": null, "method": "Periodic cells of alternating semiconductor and contact, each with two interfaces and its own orientation of the contact, which takes the strain. The learned potential PET-MAD chose each cell's endings and arrangement. Our DFT code then relaxed all but the semiconductor's middle in r²SCAN (PAW, 480 eV). A barrier joins r²SCAN's Fermi level to the bulk's HSE06 band edges through the electrostatic potential in that middle, with spin–orbit coupling in the valence edge. It and the interface energy are means of the cell's two interfaces. The interface energy is against the bulk semiconductor and the strained contact, whose strain energy is the learned potential's, at the chemical potentials given, which are in the middle of any range that is left free, and against the pure element for any added atoms. That with no reservoir has each cell at the potentials that favour it least, of those that the two crystals allow. A relaxation has settled once its forces are under 0.12 eV/Å and the next step promises under 0.03 eV, or once they are under 0.35 eV/Å and two steps have gained under 0.03 eV.", "check_against_measurements": {"summary": "This method failed its comparison with measurements on such contacts. Against 47 published barriers of cleanly laid contacts on III–V crystals, nearly all pure metals and two on an antimony-covered face, it was 0.30 eV off (root mean square), and 0.19 eV too low on average. The difference between two contacts on one crystal was 0.22 eV off, which is worse than the 0.17 eV of predicting none, though the difference between two semiconductors under one metal did beat that. These compounds, the ordered alloys and interface energies are unchecked. So these values are this method's, and aren't known to be a real contact's.", "properties": {}}, "notes": ["every interface is clean and at 0 K; the search lets the outer 3 to 4 Å of each crystal mix, which for a reactive metal can take up most or all of the contact, as that may be only 11 Å thick", "the search is short and can miss the lowest arrangement, and the barriers have no image lowering or band bending", "the k-mesh is shifted to leave out the zone's centre, so states at a band's very edge aren't sampled; a negative barrier means that the Fermi level lies in the band, and its size is rough", "VASP supplied the band edges' small steps from the k-mesh to the true extrema, and the spin–orbit shift"], "caution": "Some of these results are doubtful; see the notes after them.", "electron_barrier_eV": 1.01, "hole_barrier_eV": 0.94, "hse06_band_gap_eV": 1.95, "interface_energy_J_per_m2": 0.73, "interface_energy_with_no_reservoir_J_per_m2": 1.13, "values_are": "means over the cells", "cells_without_a_result": 0, "barrier_standard_error_eV": 0.21, "barrier_standard_error_is": "from these cells' scatter", "chemical_potentials_against_the_elements_eV": {"B": -0.48, "P": -0.48, "Au": -0.1, "Ga": -0.21}, "cells": [{"contact_face": "(010)", "contact_strains_percent": [6.5, 4.3], "area_angstrom2": 51.3, "formula": "Au37B45Ga20P50", "electron_barrier_eV": 1.21, "hole_barrier_eV": 0.73, "interface_energy_J_per_m2": 0.79, "k_mesh": [4, 4, 1], "largest_force_eV_per_angstrom": 0.065, "relaxation_settled": true, "thickest_mixed_layer_angstrom": 0.0, "contact_atoms": 57, "contact_atoms_over_3.6_angstrom_from_the_semiconductors": 47, "structure_from_the_learned_potential": {"lattice_angstrom": [[3.205, 6.409, 0.0], [-6.409, 3.205, 0.0], [1.544, -0.353, 42.904]], "species": ["Au", "Au", "Ga", "Au", "Au", "Ga", "Au", "Ga", "Ga", "Au", "Au", "P", "P", "P", "P", "P", "B", "B", "B", "B", "B", "P", "P", "P", "P", "P", "B", "B", "B", "B", "B", "P", "P", "P", "P", "P", "B", "B", "B", "B", "B", "P", "P", "P", "P", "P", "B", "B", "B", "B", "B", "P", "P", "P", "P", "P", "B", "B", "B", "B", "B", "P", "P", "P", "P", "P", "B", "B", "B", "B", "B", "P", "P", "P", "P", "P", "B", "B", "B", "B", "B", "P", "P", "P", "P", "P", "B", "B", "B", "B", "B", "P", "P", "P", "P", "P", "B", "B", "B", "B", "B", "P", "P", "P", "P", "P", "Ga", "Au", "Au", "Ga", "Au", "Au", "Ga", "Ga", "Au", "Au", "Au", "Au", "Au", "Au", "Ga", "Ga", "Ga", "Ga", "Au", "Au", "Au", "Au", "Au", "Au", "Ga", "Ga", "Au", "Au", "Au", "Au", "Ga", "Ga", "Au", "Au", "Au", "Au", "Au", "Au", "Ga", "Ga", "Ga", "Ga", "Au", "Au", "Au", "Au"], "cartesian_positions_angstrom": [[-0.889, 1.481, -14.818], [0.419, 4.224, -14.813], [-3.346, 2.085, -14.024], [-3.68, 4.718, -13.973], [-3.435, 8.223, -13.792], [-1.367, 5.803, -13.729], [-1.185, 3.37, -12.59], [1.5, 3.304, -12.547], [-5.495, 3.807, -12.444], [1.521, 6.974, -12.259], [-1.362, 7.55, -11.915], [-4.828, 3.078, -10.292], [-1.585, 3.755, -10.252], [1.626, 3.686, -10.162], [1.586, 5.966, -10.123], [-1.598, 6.036, -10.085], [-3.213, 3.277, -9.185], [-0.012, 3.32, -9.107], [-3.187, 9.535, -9.103], [-3.203, 6.422, -9.037], [0.008, 6.317, -9.008], [-0.014, 1.616, -8.048], [-3.173, 1.619, -8.026], [-3.268, 4.81, -7.937], [-3.156, 8.004, -7.889], [0.003, 4.795, -7.824], [-1.593, 1.611, -6.859], [-4.85, 4.808, -6.822], [-1.554, 8.02, -6.809], [-1.639, 4.805, -6.78], [1.631, 4.795, -6.759], [-4.808, 3.208, -5.677], [1.601, 3.192, -5.656], [1.614, 6.424, -5.678], [-1.614, 3.193, -5.675], [-1.596, 6.416, -5.665], [0.009, 6.411, -4.536], [-3.209, 3.204, -4.536], [-3.202, 6.408, -4.529], [0.003, 0.003, -4.535], [-0.008, 3.203, -4.534], [-3.205, 1.602, -3.399], [-3.205, 4.807, -3.399], [-3.205, 8.012, -3.399], [0.0, 1.602, -3.399], [0.0, 4.807, -3.399], [1.602, 4.807, -2.266], [-1.602, 1.602, -2.266], [-1.602, 4.807, -2.266], [-1.602, 8.012, -2.266], [-4.807, 4.807, -2.266], [1.602, 6.409, -1.133], [-1.602, 3.205, -1.133], [-1.602, 6.409, -1.133], [-4.807, 3.205, -1.133], [1.602, 3.205, -1.133], [-3.205, 6.409, 0.0], [0.0, 0.0, 0.0], [0.0, 3.205, 0.0], [0.0, 6.409, 0.0], [-3.205, 3.205, 0.0], [-3.205, 8.012, 1.133], [0.0, 1.602, 1.133], [0.0, 4.807, 1.133], [-3.205, 1.602, 1.133], [-3.205, 4.807, 1.133], [-1.602, 4.807, 2.266], [-1.602, 8.012, 2.266], [-4.807, 4.807, 2.266], [1.602, 4.807, 2.266], [-1.602, 1.602, 2.266], [-1.602, 6.409, 3.399], [-4.807, 3.205, 3.399], [1.602, 3.205, 3.399], [1.602, 6.409, 3.399], [-1.602, 3.205, 3.399], [-0.002, 3.211, 4.535], [-0.001, 6.415, 4.534], [-3.203, 3.2, 4.535], [-3.203, 6.401, 4.537], [-0.001, -0.002, 4.531], [-0.013, 4.819, 5.672], [-3.205, 1.602, 5.678], [-3.191, 4.793, 5.676], [-3.197, 8.006, 5.667], [-0.011, 1.603, 5.661], [-4.813, 4.772, 6.768], [1.6, 4.838, 6.775], [-1.606, 1.648, 6.818], [-1.597, 7.965, 6.819], [-1.598, 4.806, 6.853], [1.595, 3.198, 7.826], [-4.805, 3.15, 7.915], [1.598, 6.467, 7.918], [-1.603, 6.379, 8.034], [-1.597, 3.234, 8.035], [-3.207, 9.607, 9.024], [-3.315, 6.391, 9.046], [0.102, 3.204, 9.072], [-3.26, 3.199, 9.139], [0.058, 6.434, 9.154], [-3.578, 8.006, 10.116], [0.407, 1.58, 10.144], [0.532, 4.79, 10.192], [-3.666, 4.822, 10.203], [-3.222, 1.62, 10.327], [-1.34, 1.576, 11.795], [-1.908, 8.036, 11.89], [-2.688, 5.071, 12.349], [0.047, 4.653, 12.554], [1.222, 2.453, 13.77], [1.469, 6.449, 13.698], [-3.364, 7.485, 13.826], [-4.145, 3.092, 13.687], [-1.545, 2.975, 13.918], [-1.291, 5.867, 14.647], [1.364, 4.583, 15.844], [-0.355, 1.217, 15.92], [-3.671, 4.434, 15.892], [-2.01, 8.277, 15.996], [-1.183, 3.664, 16.522], [0.298, 6.97, 16.5], [-3.671, 6.828, 17.791], [-5.3, 3.696, 18.012], [0.3, 4.867, 18.393], [-1.375, 1.666, 18.542], [-2.692, 4.491, 18.547], [-1.19, 7.516, 18.63], [-5.08, 5.651, 19.855], [-3.566, 8.677, 19.858], [-1.012, 3.597, 20.397], [0.524, 6.644, 20.424], [-2.26, 6.113, 20.964], [-3.798, 2.929, 20.742], [-0.603, 1.293, 21.852], [0.981, 4.514, 21.981], [-4.337, 5.004, 22.314], [-2.616, 8.436, 22.301], [-1.946, 3.79, 22.842], [-0.218, 7.276, 22.845], [0.494, 2.737, 24.2], [2.127, 5.985, 24.226], [-4.496, 3.162, 24.376], [-2.893, 6.404, 24.035], [-2.024, 2.016, 24.923], [-0.475, 5.271, 24.675], [-4.29, 5.207, 26.115], [-2.932, 8.637, 26.433], [-0.586, 3.511, 26.685], [1.042, 6.41, 26.842], [-3.503, 2.642, 26.984], [-1.922, 6.213, 26.703]]}, "structure_relaxed_in_r2scan": {"lattice_angstrom": [[3.205, 6.409, 0.0], [-6.409, 3.205, 0.0], [1.532, -0.3, 42.731]], "species": ["Au", "Au", "Ga", "Au", "Au", "Ga", "Au", "Ga", "Ga", "Au", "Au", "P", "P", "P", "P", "P", "B", "B", "B", "B", "B", "P", "P", "P", "P", "P", "B", "B", "B", "B", "B", "P", "P", "P", "P", "P", "B", "B", "B", "B", "B", "P", "P", "P", "P", "P", "B", "B", "B", "B", "B", "P", "P", "P", "P", "P", "B", "B", "B", "B", "B", "P", "P", "P", "P", "P", "B", "B", "B", "B", "B", "P", "P", "P", "P", "P", "B", "B", "B", "B", "B", "P", "P", "P", "P", "P", "B", "B", "B", "B", "B", "P", "P", "P", "P", "P", "B", "B", "B", "B", "B", "P", "P", "P", "P", "P", "Ga", "Au", "Au", "Ga", "Au", "Au", "Ga", "Ga", "Au", "Au", "Au", "Au", "Au", "Au", "Ga", "Ga", "Ga", "Ga", "Au", "Au", "Au", "Au", "Au", "Au", "Ga", "Ga", "Au", "Au", "Au", "Au", "Ga", "Ga", "Au", "Au", "Au", "Au", "Au", "Au", "Ga", "Ga", "Ga", "Ga", "Au", "Au", "Au", "Au"], "cartesian_positions_angstrom": [[-0.722, 1.466, -14.708], [0.412, 4.252, -14.748], [-3.217, 2.002, -14.008], [-3.564, 4.662, -13.942], [-3.411, 8.095, -13.752], [-1.337, 5.837, -13.627], [-1.156, 3.356, -12.547], [1.488, 3.19, -12.536], [-5.498, 3.779, -12.498], [1.514, 6.934, -12.264], [-1.306, 7.621, -11.852], [-4.838, 3.13, -10.276], [-1.59, 3.744, -10.236], [1.627, 3.667, -10.143], [1.576, 5.964, -10.119], [-1.597, 6.06, -10.071], [-3.212, 3.277, -9.174], [-0.012, 3.316, -9.099], [-3.196, 9.544, -9.098], [-3.207, 6.426, -9.029], [0.005, 6.318, -8.997], [-0.02, 1.618, -8.035], [-3.177, 1.616, -8.014], [-3.266, 4.814, -7.929], [-3.158, 8.006, -7.888], [0.0, 4.795, -7.819], [-1.595, 1.612, -6.85], [-4.852, 4.808, -6.82], [-1.558, 8.018, -6.807], [-1.638, 4.804, -6.775], [1.628, 4.796, -6.755], [-4.81, 3.208, -5.676], [1.6, 3.192, -5.654], [1.613, 6.422, -5.674], [-1.615, 3.196, -5.673], [-1.595, 6.414, -5.663], [0.007, 6.411, -4.534], [-3.21, 3.205, -4.535], [-3.201, 6.408, -4.53], [0.004, 0.003, -4.534], [-0.007, 3.203, -4.533], [-3.205, 1.602, -3.399], [-3.205, 4.807, -3.399], [-3.205, 8.012, -3.399], [0.0, 1.602, -3.399], [0.0, 4.807, -3.399], [1.602, 4.807, -2.266], [-1.602, 1.602, -2.266], [-1.602, 4.807, -2.266], [-1.602, 8.012, -2.266], [-4.807, 4.807, -2.266], [1.602, 6.409, -1.133], [-1.602, 3.205, -1.133], [-1.602, 6.409, -1.133], [-4.807, 3.205, -1.133], [1.602, 3.205, -1.133], [-3.205, 6.409, 0.0], [0.0, 0.0, 0.0], [0.0, 3.205, 0.0], [0.0, 6.409, 0.0], [-3.205, 3.205, 0.0], [-3.205, 8.012, 1.133], [0.0, 1.602, 1.133], [0.0, 4.807, 1.133], [-3.205, 1.602, 1.133], [-3.205, 4.807, 1.133], [-1.602, 4.807, 2.266], [-1.602, 8.012, 2.266], [-4.807, 4.807, 2.266], [1.602, 4.807, 2.266], [-1.602, 1.602, 2.266], [-1.602, 6.409, 3.399], [-4.807, 3.205, 3.399], [1.602, 3.205, 3.399], [1.602, 6.409, 3.399], [-1.602, 3.205, 3.399], [-0.001, 3.215, 4.538], [0.001, 6.419, 4.539], [-3.203, 3.205, 4.538], [-3.202, 6.406, 4.538], [0.0, 0.003, 4.535], [-0.006, 4.824, 5.677], [-3.202, 1.61, 5.682], [-3.19, 4.801, 5.679], [-3.197, 8.01, 5.668], [-0.007, 1.611, 5.665], [-4.81, 4.782, 6.774], [1.606, 4.843, 6.782], [-1.604, 1.654, 6.824], [-1.595, 7.974, 6.823], [-1.593, 4.814, 6.853], [1.602, 3.207, 7.838], [-4.802, 3.159, 7.919], [1.608, 6.474, 7.924], [-1.594, 6.388, 8.032], [-1.59, 3.245, 8.032], [-3.199, 9.619, 9.034], [-3.299, 6.403, 9.05], [0.104, 3.22, 9.084], [-3.251, 3.209, 9.137], [0.069, 6.442, 9.162], [-3.543, 8.018, 10.119], [0.402, 1.591, 10.147], [0.541, 4.806, 10.206], [-3.654, 4.837, 10.199], [-3.203, 1.639, 10.318], [-1.329, 1.658, 11.825], [-1.886, 8.07, 11.886], [-2.678, 5.102, 12.324], [-0.03, 4.741, 12.555], [1.283, 2.554, 13.772], [1.414, 6.525, 13.696], [-3.353, 7.694, 13.856], [-4.143, 3.162, 13.678], [-1.494, 3.042, 13.957], [-1.343, 6.106, 14.532], [1.216, 4.579, 15.723], [-0.314, 1.159, 15.959], [-3.623, 4.517, 15.836], [-1.932, 8.387, 16.07], [-1.225, 3.534, 16.54], [0.317, 6.949, 16.514], [-3.649, 6.698, 17.483], [-5.317, 3.701, 18.127], [0.309, 4.837, 18.304], [-1.493, 1.646, 18.597], [-2.662, 4.431, 18.504], [-1.282, 7.223, 18.625], [-4.967, 5.803, 19.705], [-3.576, 8.526, 19.692], [-0.927, 3.63, 20.416], [0.49, 6.449, 20.457], [-2.194, 5.937, 21.048], [-3.966, 2.868, 20.513], [-0.608, 1.241, 21.539], [1.258, 4.357, 21.99], [-4.439, 4.83, 22.209], [-2.583, 8.404, 22.25], [-2.187, 3.492, 22.719], [-0.235, 7.285, 22.807], [0.313, 2.593, 24.01], [2.104, 6.05, 24.112], [-4.599, 3.088, 24.417], [-2.888, 6.19, 23.884], [-2.099, 1.973, 24.953], [-0.478, 5.15, 24.451], [-4.383, 5.323, 25.95], [-2.991, 8.703, 26.382], [-0.55, 3.47, 26.536], [0.917, 6.36, 26.705], [-3.49, 2.688, 27.0], [-1.978, 6.229, 26.531]]}}, {"contact_face": "(010)", "contact_strains_percent": [-4.8, -6.7], "area_angstrom2": 41.1, "formula": "Au24B36Ga12P40", "electron_barrier_eV": 0.8, "hole_barrier_eV": 1.15, "interface_energy_J_per_m2": 0.67, "k_mesh": [4, 4, 1], "largest_force_eV_per_angstrom": 0.101, "relaxation_settled": true, "thickest_mixed_layer_angstrom": 0.0, "contact_atoms": 36, "contact_atoms_over_3.6_angstrom_from_the_semiconductors": 28, "structure_from_the_learned_potential": {"lattice_angstrom": [[6.409, 0.0, 0.0], [0.0, 6.409, 0.0], [0.028, 1.668, 38.202]], "species": ["Ga", "Ga", "Au", "Au", "Au", "Au", "Au", "Au", "Ga", "Ga", "P", "P", "P", "P", "B", "B", "B", "B", "P", "P", "P", "P", "B", "B", "B", "B", "P", "P", "P", "P", "B", "B", "B", "B", "P", "P", "P", "P", "B", "B", "B", "B", "P", "P", "P", "P", "B", "B", "B", "B", "P", "P", "P", "P", "B", "B", "B", "B", "P", "P", "P", "P", "B", "B", "B", "B", "P", "P", "P", "P", "B", "B", "B", "B", "P", "P", "P", "P", "B", "B", "B", "B", "P", "P", "P", "P", "Ga", "Ga", "Au", "Au", "Au", "Au", "Au", "Au", "Ga", "Ga", "Au", "Au", "Au", "Au", "Au", "Au", "Ga", "Ga", "Ga", "Ga", "Au", "Au", "Au", "Au", "Au", "Au"], "cartesian_positions_angstrom": [[1.6, 5.968, -15.249], [4.804, 5.964, -15.239], [-0.002, 1.568, -14.528], [3.206, 1.568, -14.526], [6.407, 4.441, -13.613], [3.2, 4.442, -13.612], [1.605, 0.301, -12.472], [4.81, 0.3, -12.471], [1.597, 2.855, -12.384], [4.802, 2.856, -12.385], [1.606, 5.949, -10.206], [4.81, 5.949, -10.206], [1.605, 3.674, -10.135], [4.811, 3.674, -10.135], [3.207, 6.307, -9.104], [0.003, 6.306, -9.104], [0.003, 3.295, -9.058], [3.208, 3.296, -9.058], [6.412, 1.592, -8.054], [3.207, 1.593, -8.055], [3.206, 4.814, -7.834], [6.411, 4.814, -7.834], [1.605, 1.597, -6.876], [4.809, 1.597, -6.876], [4.808, 4.812, -6.737], [1.604, 4.812, -6.737], [1.603, 0.025, -5.666], [1.603, 3.18, -5.674], [4.808, 0.024, -5.667], [4.808, 3.18, -5.674], [3.205, 3.19, -4.536], [3.206, 0.015, -4.533], [6.41, 3.19, -4.536], [6.41, 0.015, -4.532], [3.205, 4.807, -3.399], [3.205, 1.602, -3.399], [6.409, 4.807, -3.399], [6.409, 1.602, -3.399], [4.807, 1.602, -2.266], [4.807, 4.807, -2.266], [1.602, 1.602, -2.266], [1.602, 4.807, -2.266], [4.807, 3.205, -1.133], [4.807, 0.0, -1.133], [1.602, 3.205, -1.133], [1.602, 0.0, -1.133], [0.0, 0.0, 0.0], [0.0, 3.205, 0.0], [3.205, 0.0, 0.0], [3.205, 3.205, 0.0], [0.0, 1.602, 1.133], [0.0, 4.807, 1.133], [3.205, 1.602, 1.133], [3.205, 4.807, 1.133], [1.602, 4.807, 2.266], [1.602, 1.602, 2.266], [4.807, 4.807, 2.266], [4.807, 1.602, 2.266], [1.602, 0.0, 3.399], [1.602, 3.205, 3.399], [4.807, 0.0, 3.399], [4.807, 3.205, 3.399], [3.219, 3.204, 4.533], [3.219, -0.0, 4.537], [-0.015, 3.204, 4.533], [-0.015, 0.0, 4.537], [3.229, 4.802, 5.667], [3.228, 1.606, 5.673], [-0.027, 4.802, 5.667], [-0.025, 1.606, 5.673], [1.601, 4.802, 6.728], [1.601, 1.607, 6.743], [4.806, 4.803, 6.875], [4.806, 1.606, 6.881], [1.6, 6.399, 7.816], [1.6, 3.214, 7.848], [4.805, 6.404, 8.044], [4.803, 3.208, 8.067], [0.098, 6.394, 9.057], [3.101, 6.392, 9.058], [0.089, 3.223, 9.104], [3.108, 3.222, 9.106], [0.47, 1.586, 10.133], [2.729, 1.584, 10.135], [0.462, 4.824, 10.198], [2.734, 4.825, 10.2], [6.335, 1.254, 12.449], [3.273, 1.255, 12.454], [6.275, 5.069, 12.507], [3.32, 5.068, 12.514], [1.598, 2.911, 13.567], [4.806, 2.85, 13.666], [1.601, 0.146, 14.397], [4.81, 6.312, 14.685], [0.11, 4.421, 15.245], [3.092, 4.421, 15.246], [3.243, 1.92, 15.99], [6.386, 1.92, 15.992], [3.23, 5.925, 17.402], [6.429, 5.924, 17.402], [1.62, 3.557, 17.659], [4.824, 3.554, 17.72], [1.628, 1.193, 18.544], [4.833, 1.18, 18.575], [3.225, 4.401, 19.654], [6.436, 4.4, 19.653], [3.223, 0.354, 20.535], [6.447, 0.353, 20.536], [1.628, 2.725, 20.79], [4.833, 2.72, 20.81], [1.631, 5.113, 22.234], [4.836, 5.12, 22.222]]}, "structure_relaxed_in_r2scan": {"lattice_angstrom": [[6.409, 0.0, 0.0], [0.0, 6.409, 0.0], [0.031, 1.563, 38.232]], "species": ["Ga", "Ga", "Au", "Au", "Au", "Au", "Au", "Au", "Ga", "Ga", "P", "P", "P", "P", "B", "B", "B", "B", "P", "P", "P", "P", "B", "B", "B", "B", "P", "P", "P", "P", "B", "B", "B", "B", "P", "P", "P", "P", "B", "B", "B", "B", "P", "P", "P", "P", "B", "B", "B", "B", "P", "P", "P", "P", "B", "B", "B", "B", "P", "P", "P", "P", "B", "B", "B", "B", "P", "P", "P", "P", "B", "B", "B", "B", "P", "P", "P", "P", "B", "B", "B", "B", "P", "P", "P", "P", "Ga", "Ga", "Au", "Au", "Au", "Au", "Au", "Au", "Ga", "Ga", "Au", "Au", "Au", "Au", "Au", "Au", "Ga", "Ga", "Ga", "Ga", "Au", "Au", "Au", "Au", "Au", "Au"], "cartesian_positions_angstrom": [[1.602, 6.073, -15.144], [4.806, 6.061, -15.12], [-0.001, 1.655, -14.488], [3.206, 1.655, -14.485], [6.422, 4.512, -13.615], [3.19, 4.513, -13.613], [1.6, 0.307, -12.45], [4.807, 0.309, -12.451], [1.6, 2.866, -12.452], [4.806, 2.887, -12.475], [1.604, 5.96, -10.21], [4.808, 5.961, -10.212], [1.603, 3.64, -10.165], [4.808, 3.637, -10.171], [3.206, 6.298, -9.101], [0.001, 6.298, -9.102], [0.0, 3.276, -9.08], [3.207, 3.276, -9.08], [6.41, 1.582, -8.048], [3.206, 1.583, -8.048], [3.206, 4.798, -7.851], [6.41, 4.798, -7.851], [1.604, 1.59, -6.877], [4.808, 1.59, -6.877], [4.808, 4.8, -6.746], [1.603, 4.799, -6.746], [1.603, 0.014, -5.674], [1.603, 3.176, -5.676], [4.808, 0.014, -5.674], [4.808, 3.176, -5.676], [3.206, 3.187, -4.537], [3.205, 0.013, -4.535], [6.41, 3.188, -4.537], [6.41, 0.013, -4.535], [3.205, 4.807, -3.399], [3.205, 1.602, -3.399], [6.409, 4.807, -3.399], [6.409, 1.602, -3.399], [4.807, 1.602, -2.266], [4.807, 4.807, -2.266], [1.602, 1.602, -2.266], [1.602, 4.807, -2.266], [4.807, 3.205, -1.133], [4.807, 0.0, -1.133], [1.602, 3.205, -1.133], [1.602, 0.0, -1.133], [0.0, 0.0, 0.0], [0.0, 3.205, 0.0], [3.205, 0.0, 0.0], [3.205, 3.205, 0.0], [0.0, 1.602, 1.133], [0.0, 4.807, 1.133], [3.205, 1.602, 1.133], [3.205, 4.807, 1.133], [1.602, 4.807, 2.266], [1.602, 1.602, 2.266], [4.807, 4.807, 2.266], [4.807, 1.602, 2.266], [1.602, 0.0, 3.399], [1.602, 3.205, 3.399], [4.807, 0.0, 3.399], [4.807, 3.205, 3.399], [3.221, 3.203, 4.535], [3.22, -0.002, 4.54], [-0.017, 3.204, 4.535], [-0.015, -0.002, 4.54], [3.228, 4.8, 5.674], [3.226, 1.605, 5.675], [-0.023, 4.8, 5.676], [-0.022, 1.605, 5.676], [1.603, 4.797, 6.743], [1.602, 1.603, 6.748], [4.806, 4.797, 6.88], [4.806, 1.604, 6.881], [1.602, 6.399, 7.833], [1.601, 3.204, 7.869], [4.808, 6.403, 8.038], [4.806, 3.2, 8.069], [0.096, 6.396, 9.067], [3.11, 6.396, 9.064], [0.089, 3.21, 9.121], [3.112, 3.21, 9.12], [0.456, 1.572, 10.163], [2.746, 1.571, 10.161], [0.454, 4.827, 10.209], [2.749, 4.828, 10.208], [6.287, 1.248, 12.519], [3.32, 1.248, 12.519], [6.283, 5.078, 12.492], [3.322, 5.077, 12.492], [1.598, 2.906, 13.485], [4.803, 2.935, 13.678], [1.604, 0.149, 14.399], [4.807, 6.313, 14.677], [0.134, 4.437, 15.157], [3.064, 4.436, 15.158], [3.271, 1.924, 15.945], [6.35, 1.925, 15.942], [3.231, 5.953, 17.392], [6.419, 5.955, 17.388], [1.614, 3.578, 17.562], [4.821, 3.563, 17.698], [1.624, 1.237, 18.57], [4.829, 1.192, 18.649], [3.224, 4.417, 19.632], [6.429, 4.417, 19.629], [3.203, 0.362, 20.603], [6.463, 0.361, 20.603], [1.623, 2.743, 20.833], [4.83, 2.73, 20.872], [1.633, 5.103, 22.289], [4.836, 5.126, 22.268]]}}], "notes_on_the_results": {"notes": ["in cells 1 and 2 the two interfaces together are rich in the semiconductor's anions, as the search could choose among a face's endings and add atoms; a real contact with fewer to draw on could have another barrier", "the search could add or remove atoms at the chemical potentials given, as if from a reservoir, and the interface energy includes what that gained; had the two crystals been their only source, with pure elements left over, the same cells would give 1.13 J/m², or less if those elements reacted in turn", "the learned potential has this contact's own cell up to 4% from r²SCAN's, so its choice of cells, and the strain energy that the interface energy rests on, are less sure"]}, "run_times": ["structure search with the learned potential PET-MAD, 2 runs (112 to 152 atoms): 786 to 921 s each on 16 vCPUs (AMD EPYC).", "r²SCAN relaxation in our DFT code, 2 runs (112 to 152 atoms): 67 to 236 s each on 16 vCPUs (AMD EPYC, Intel Xeon).", "r²SCAN single point in our DFT code (152 atoms): 974 s on 16 vCPUs (Intel Xeon).", "r²SCAN single point in our DFT code (112 atoms): 82 s on 16 vCPUs (AMD EPYC)."]}